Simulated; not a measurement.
{"formula": "VBO4", "space_group": "I-4", "property": "Seebeck coefficient against doping and temperature", "of": {"carriers": "electrons"}, "method": {"name": "Boltzmann equation at a constant relaxation time, on HSE06's bands with spin–orbit coupling, as our own script fitted them to its levels and r²SCAN's", "program": "The DFT code and BoltzTraP2 26.3.1", "known_error": "In our only tests with gaps over 1 eV in r²SCAN, on three oxides and TiCoSb, whose gaps reach 2.2 eV, it fell short of all 14 measured coefficients, typically by a third."}, "notes": ["BoltzTraP2 interpolated the bands from 243 k-points that symmetry leaves distinct, and misses further points near the edges by about 1 meV.", "Each mass is that of one parabolic band with as many electrons and the same conductivity or Seebeck coefficient.", "The values without an axis are for grains of all orientations side by side.", "While one sign of carrier conducts, the coefficient depends on how the relaxation time changes with energy, and not on its length. The second set of values has scattering in proportion to the density of states, which in doped crystals missed measurements by more, nearly always falling short, and sometimes had the wrong sign.", "Doping only moves the Fermi level in the static crystal's bands, which is crude at 10²¹ per cm³. Phonon drag and polarons are left out, and whether the crystal can be so doped or so heated isn't calculated.", "The remaining notes are on the crystal's structure and ground state.", "In our tests on thirteen oxides of pentavalent V, the gap in r²SCAN was from 13% narrower than the measured one to 30% wider, and more often wider."], "caution": "Some of these results are doubtful; see the notes after them.", "structure": {"cell": {"a": 4.823, "c": 7.226}, "sites": [["V", "2a", 0, 0, 0], ["B", "2c", 0, 0.5, 0.25], ["O", "8g", 0.0997, 0.2727, 0.1342]], "relaxed_in": "r²SCAN", "starting_structure": "a calculated one from the Materials Project"}, "values": {"net_doping_per_cm3": [1e+18, 1e+19, 1e+20, 1e+21], "seebeck_coefficient_microvolt_per_K": {"300 K": [-735, -538, -348, -192], "600 K": [-838, -640, -442, -247], "900 K": [-865, -667, -468, -270]}, "seebeck_coefficient_with_scattering_by_density_of_states_microvolt_per_K": {"300 K": [-586, -389, -198, -53], "600 K": [-736, -538, -342, -161], "900 K": [-810, -612, -414, -224]}, "seebeck_coefficient_by_axis_microvolt_per_K": {"a": {"300 K": [-749, -552, -362, -204], "600 K": [-846, -648, -450, -254], "900 K": [-869, -671, -472, -273]}, "c": {"300 K": [-692, -494, -304, -148], "600 K": [-802, -604, -406, -214], "900 K": [-845, -647, -448, -252]}}, "conductivity_over_relaxation_time_1e18_per_ohm_m_s": {"300 K": [0.0068, 0.068, 0.66, 5.7], "600 K": [0.0042, 0.042, 0.42, 4.0], "900 K": [0.0031, 0.031, 0.31, 3.0]}, "conductivity_over_relaxation_time_by_axis_1e18_per_ohm_m_s": {"a": {"300 K": [0.0077, 0.077, 0.75, 6.8], "600 K": [0.0052, 0.052, 0.52, 5.0], "900 K": [0.004, 0.039, 0.39, 3.8]}, "c": {"300 K": [0.005, 0.05, 0.48, 3.5], "600 K": [0.0022, 0.022, 0.22, 1.9], "900 K": [0.0014, 0.014, 0.14, 1.3]}}, "fermi_level_above_the_conduction_band_bottom_eV": {"300 K": [-0.14, -0.08, -0.02, 0.05], "600 K": [-0.37, -0.25, -0.13, -0.01], "900 K": [-0.62, -0.44, -0.26, -0.08]}, "conductivity_mass_in_electron_masses": {"300 K": [4.1, 4.2, 4.3, 5.0], "600 K": [6.7, 6.7, 6.7, 7.1], "900 K": [9.1, 9.1, 9.1, 9.5]}, "seebeck_mass_in_electron_masses": {"300 K": [6.5, 6.5, 6.9, 9.0], "600 K": [7.2, 7.2, 7.2, 7.2], "900 K": [5.9, 5.9, 5.9, 5.7]}, "highest_power_factor_over_relaxation_time_1e10_W_per_m_K2_s": {"300 K": 21, "600 K": 24, "900 K": 22}, "doping_at_that_power_factor_per_cm3": {"300 K": 1e+21, "600 K": 1e+21, "900 K": 1e+21}, "seebeck_coefficient_at_that_power_factor_microvolt_per_K": {"300 K": -192, "600 K": -247, "900 K": -270}, "gap_of_these_bands_eV": 4.49}, "ground_state": {"method": "r²SCAN", "program": "dft", "energy_above_hull_meV_per_atom": 17, "magnetic_order": "none"}, "notes_on_the_results": {"notes": ["The bands are r²SCAN's, corrected by a fit to HSE06's own levels at 62 k-points. Near the edges the fit misses a point that is left out of it by about 3 meV, on average.", "The bands have a gap of 4.49 eV, against a gap of 3.30 eV in r²SCAN with spin–orbit coupling.", "Within 0.3 eV of their bottom, the conduction bands have minima at Γ (one valley), at a point near k = (0.1, 0.53, 0) (4 valleys, in one spin–orbit branch, 0.06 eV higher), at a point near k = (0.1, 0.52, 0.01) (4 valleys, in one spin–orbit branch, 0.08 eV higher) and at the zone-boundary point k = (0, 0, 1) (one valley, 0.29 eV higher). Here k is in the reciprocal axes of the conventional cell. Valleys with a barrier of under 15 meV between them count as one. Where the coupling parts the spins, a valley that is named for a point may lie beside it.", "The highest power factor is sought among the dopings of 10¹⁷ to 10²¹ per cm³ that give the coefficient the carriers' own sign, and leave the Fermi level within 0.5 eV of the gap. At 300, 600 and 900 K it is still rising at one of those limits.", "The remaining notes are on the crystal's structure and ground state.", "Learned potentials relaxed some other structures of this formula and put them higher, and DFT didn't calculate them, so one may still be lower."]}, "run_times": {"this_property": ["r²SCAN+SOC single point with band energies, 2 runs (6 atoms, 5×5×5 k-mesh): 8 s (bands at 67 k-points) and 16 s (bands at 196 k-points) on 16 vCPUs (Intel Xeon).", "r²SCAN+SOC single point with band energies, 2 runs (6 atoms, 5×5×5 k-mesh): 11 s (bands at 12 k-points) and 13 s (bands at 14 k-points) on 4 vCPUs (Intel Xeon).", "Gaussian-process model of a hybrid's correction to the bands, 3 runs: 2 to 3 s each on 4 vCPUs (Intel Xeon), summing to 8 s.", "HSE06+SOC single point with band energies, 2 runs (6 atoms, 4×4×4 k-mesh, light settings): 40 s (bands at 28 k-points) and 44 s (bands at 20 k-points) on 16 vCPUs (Intel Xeon).", "BoltzTraP2, band interpolation and Boltzmann transport (6 atoms, 10 bands, 243 irreducible k-points): 9 s on 4 vCPUs (Intel Xeon).", "BoltzTraP2, band interpolation and search for valleys (6 atoms, 10 bands, 243 irreducible k-points): 3 s on 4 vCPUs (Intel Xeon).", "Together these used 32 vCPU-minutes."]}}